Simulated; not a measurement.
{"formula": "CsCdAsSe3", "space_group": "P2_1/c", "property": "point defect", "of": {"defect": "N on Se's site", "site": ["Se", "4e", 0.3387, 0.6533, 0.6341]}, "method": {"name": "r²SCAN+rVV10 supercell at one k-point, searched from several starting structures in PBEsol, corrected for its size, and set against HSE06's band edges", "program": "VASP 6.6.1, with our DFT code for the band edges and the permittivity, and pydefect 0.10.1 for the correction", "known_error": "Twenty-four acceptors' levels were 0.26 eV from measured ones on average, and mostly too deep, and localised holes were up to 0.8 eV too deep; formation energies were 0.5 eV off for Schottky and Frenkel pairs, nearly all in halides, and a like calculation of neutral oxygen vacancies was 0.8 eV off."}, "notes": ["N₂ is taken as no richer than at 1000 K and 1 bar, and all else is at 0 K.", "The remaining notes are on the crystal's structure and ground state.", "The gap in r²SCAN+rVV10 is typically 20 to 30% too narrow, by our tests."], "caution": "Some of these results are doubtful; see the notes after them.", "structure": {"cell": {"a": 10.377, "b": 6.886, "c": 14.674, "beta": 132.18}, "sites": [["Cs", "4e", 0.1169, 0.207, 0.1818], ["Cd", "4e", 0.4818, 0.1714, 0.1425], ["As", "4e", 0.4027, 0.6441, 0.0321], ["Se", "4e", 0.2085, 0.1148, 0.4719], ["Se", "4e", 0.2535, 0.6848, 0.3446], ["Se", "4e", 0.3387, 0.6533, 0.6341]], "relaxed_in": "r²SCAN+rVV10", "starting_structure": "a measured one from the Crystallography Open Database"}, "values": {"host_band_gap_eV": 2.83, "stable_charges": [1, 0, -1], "transition_levels": [{"charges": "+1/0", "above_valence_band_eV": null, "below_conduction_band_eV": null}, {"charges": "0/-1", "above_valence_band_eV": 1.44, "below_conduction_band_eV": 1.39, "kind": "hole localised at the defect"}], "formation_energy_with_fermi_level_at_valence_band_top_eV": {"+1": 2.67, "0": 2.85, "-1": 4.29}, "formation_energy_with_fermi_level_in_mid_gap_eV": 2.85, "growth_for_these_energies": {"favours_the_defect": "most", "chemical_potentials_from_elements_at_0_K_eV": {"N": -1.03, "Se": -0.37}, "in_equilibrium_with": ["elemental As", "N₂ gas at 1000 K and 1 bar", "solid CsAsSe₂ from the Materials Project", "solid Cs₂Cd₃Se₄ (structure by analogy)"]}, "unpaired_electrons": {"+1": 0, "0": 1, "-1": 0}}, "ground_state": {"method": "r²SCAN+rVV10", "program": "our DFT code", "energy_above_hull_meV_per_atom": 0, "magnetic_order": "none"}, "notes_on_the_results": {"notes": ["Charges from +1 to −1 were calculated, in a supercell of 48 atoms whose images lie 12.5 Å apart. There, at one mean-value k-point, away from Γ, VASP relaxed twelve defect structures with PBEsol, and then, with r²SCAN+rVV10, the best at each charge that the defect held. A relaxation stops, often at its first step in the second functional, once it is predicted to gain under 4 meV more in the first or 8 meV in the second, and that gain is counted. One that runs out of steps may have up to 50 meV left. The size correction (after Kumagai and Oba) uses a static permittivity of 6.5 to 10.5 by axis. Of three sites it is on the one that is lowest at a charge of −1, by 0.29 and 0.39 eV in PBEsol. Its other charges were started only there, and on another site its levels may differ.", "Aligned by the mean electrostatic potential, HSE06's valence-band top lies 0.26 eV below r²SCAN+rVV10's, and its conduction-band bottom 0.25 eV above r²SCAN+rVV10's, whose gap is 2.32 eV with the supercell's settings. Unless it is said below, a deep level stays put while those edges move, so its depth changes by that edge's shift.", "The level (+1/0) isn't settled, since if the localised hole comes out too deep, it comes out too near the valence band. The crossing (+1/−1) doesn't depend on that, and lies 0.81 eV above the valence-band top. At the level (0/−1) the hole is localised on and around one N (one with 1 As, 2 Cd and 1 Cs neighbours). Its energy is taken from the orbital that it empties, in the distorted cell with that orbital filled, since r²SCAN would spread it out, and moves with the valence-band top from r²SCAN to HSE06. In our tests holes that spread this far over their neighbours came out 0.2 to 0.3 eV too deep in a cell of the usual size.", "At a charge of −1, it has 1 As at 1.77 Å and 2 Cd at 2.18 Å, where Se had 1 As at 2.44 Å and 2 Cd at 2.64 to 2.73 Å, and lies 1.0 Å off the site. At a charge of +1, it has 1 As at 1.72 Å and 2 Cd at 2.29 to 2.36 Å, where Se had 1 As at 2.44 Å and 2 Cd at 2.64 to 2.73 Å, and lies 0.8 Å off the site. At a charge of 0 the defect has the localised hole. 34% of its orbital is on one N, with 21% on one As and 32% in all on two Se nearby. The N's bond to As, of 1.77 Å, shortens by 0.01 Å, its 2 bonds to Cd, of 2.18 Å, lengthen by between 0.05 and 0.08 Å, and its bond to Cs, of 3.47 Å, lengthens by 0.31 Å. The N moves 0.21 Å relative to those neighbours.", "The following capture's numbers are only for information, and aren't settled, since the carrier is loosely trapped, and in GaN such a one's emission came out 0.8 eV too low. At a charge of 0 the defect can capture an electron from the conduction-band bottom, which frees 1.39 eV. The atoms then move, by 5.1 amu^½ Å in mass-weighted distance, and give 0.45 eV to phonons, so the emission peaks at 0.94 eV. Of that relaxation, 0.15 eV is the correction for the cell's size, mostly for the ions' polarisation beyond it. The motion and its forces are only those within the cell. By the forces that set off that motion, the phonons' mean energy is 38 meV, and so the Huang–Rhys factor is 12. That makes the band 0.31 eV wide at half its height in the cold, and 0.39 eV at 300 K. The two states' parabolas cross 0.49 eV up, which is the classical barrier to capture without light. Any error in HSE06's gap passes into these energies.", "These numbers aren't settled, and are only for information. Counted from the valence-band top, the runs put the level (+1/0) at 0.18 eV.", "Only the nearest neighbours are listed, so longer bonds may be left out. HSE06 often makes so wide a gap too narrow, by a few tenths of an eV or, in the widest, by over 2 eV, so levels may lie further from one edge or both than is given, and one just inside the true gap may be missed. The edges' error also passes into the formation energies of charged states, and of those with a shallow or localised carrier."]}, "run_times": {"this_property": ["Our DFT code, r²SCAN single point (24 atoms, 18 k-points): 27 s on 4 vCPUs (AMD EPYC).", "Our DFT code, r²SCAN single point (24 atoms, 54 k-points): 19 s on 16 vCPUs (AMD EPYC).", "Our DFT code, r²SCAN single point with band energies, 4 runs (24 atoms): from 15 s (45 k-points, bands at 4 k-points) to 35 s (18 k-points, bands at 58 k-points) on 16 vCPUs, summing to 1.7 min.", "Our DFT code, HSE06 single point with band energies (24 atoms, 18 k-points, bands at 3 k-points): 6.3 min on 32 vCPUs (Intel Xeon).", "Our DFT code, r²SCAN DFPT Γ-point phonons, permittivity and Born charges with their ground state (24 atoms, 24 k-points, further k-points of its own for the field's response): 8.0 min on 16 vCPUs (Intel Xeon).", "pydefect, finite-size charge corrections, 15 runs: 2 to 3 s each on 4 vCPUs (AMD EPYC), summing to 34 s.", "Its runs, timed or not, include those on the perfect crystal, and any on an element, but not those behind its hull of competing phases."]}}